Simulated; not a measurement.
{"formula": "Pu2O2(CN2)", "space_group": "P-3m1", "property": "effective masses", "method": {"name": "r²SCAN without spin–orbit coupling or phonons, as the bare bands' conductivity masses, averaged over each edge's carriers at 300 K", "program": "The DFT code and BoltzTraP2 26.3.1"}, "notes": ["A carrier's mass is the harmonic mean over directions.", "The distance to the next band is the least at one k-point, among the states within 0.1 eV of the edge.", "The masses are averaged over magnetic domains.", "The moments are held in their order, which a real crystal may have lost at 300 K. Another order, even of nearly the same energy, can halve or double a heavy mass.", "Values are capped at 50 mₑ. A heavier mass is only rough, and the interpolation's noise can make it far too light.", "In reality an actinide's 5f bands are much changed by spin–orbit coupling and by correlation, which are left out, so the figures for any edge that is made of them are only a rough guide.", "Coordinates of k are in the reciprocal axes of the conventional cell.", "The remaining notes are on the crystal's structure and ground state.", "A partly filled 5f shell has several states in r²SCAN, and a calculation can end in one that is up to 0.1 eV per atom above the lowest, with another gap and another ranking of the magnetic orders.", "r²SCAN puts the filled 5f levels of plutonium too high and the empty ones too low, so the real gap may be much wider than r²SCAN's.", "With spin–orbit coupling a gap in r²SCAN is usually too narrow, so it needn't be nearer the real one than the gap without.", "r²SCAN can choose the wrong magnetic order, or give one to a crystal that really has none."], "caution": "Some of these results are doubtful; see the notes after them.", "values": {"electron_mass_mₑ": 12, "electron_masses_by_direction_mₑ": {"in the ab plane": 8.2, "along c": "over 50"}, "electron_density_of_states_mass_mₑ": 17, "effective_density_of_conduction_states_at_300_K_per_cm3": 1.7e+21, "conduction_bottom_at": "near k = (0.31, 0.31, 0.5)", "distance_to_the_next_conduction_band_of_its_spin_eV": 0.16, "hole_mass_mₑ": 17, "hole_masses_by_direction_mₑ": {"in the ab plane": 13, "along c": "over 50"}, "hole_density_of_states_mass_mₑ": 16, "effective_density_of_valence_states_at_300_K_per_cm3": 1.6e+21, "valence_top_at": "near k = (0.22, 0.22, 0)", "distance_to_the_next_valence_band_of_its_spin_eV": 0.09}, "structure": {"cell": {"a": 3.874, "c": 8.257}, "sites": [["Pu", "2d", "1/3", "2/3", 0.3173], ["C", "1a", 0, 0, 0], ["O", "2d", "1/3", "2/3", 0.602], ["N", "2c", 0, 0, 0.1486]], "relaxed_in": "r²SCAN", "starting_structure": "a calculated one, made by putting other elements into a structure from the Materials Project or the Crystallography Open Database and relaxing it with the learned potential PET-OMat"}, "ground_state": {"method": "r²SCAN", "program": "dft", "energy_above_hull_meV_per_atom": 0, "magnetic_order": "antiferromagnetic"}, "notes_on_the_results": {"notes": ["Electrons, whose edge lies at a point near k = (0.31, 0.31, 0.5): 8.22 mₑ in the ab plane and 120 along c, with a harmonic mean of 11.9. Their density-of-states mass, with all bands and valleys, is 16.8 mₑ. At the edge's own wavevector, the next band of its spin lies 0.42 eV higher. Among the states within 0.1 eV of the edge, that vertical distance falls to about 0.16 eV.", "Holes, whose edge lies at a point near k = (0.22, 0.22, 0): 12.9 mₑ in the ab plane and 52 along c, with a harmonic mean of 17.2. Their density-of-states mass, with all bands and valleys, is 16.1 mₑ. At the edge's own wavevector, the next band of its spin lies 0.30 eV lower. Among the states within 0.1 eV of the edge, that vertical distance falls to about 0.09 eV.", "HSE06 puts the conduction bottom at Γ, so the electrons' masses may differ from these.", "HSE06 puts the valence top at A, so the holes' masses may differ from these.", "The gap of these bands, 0.67 eV, is well under HSE06's, 2.94, so their edges may be other states than the real ones, or have other shapes.", "The remaining notes are on the crystal's structure and ground state.", "The ground state's moments on plutonium are the spins alone, without the orbital moments that spin–orbit coupling brings. The real moments on plutonium, and their order, may be quite different, or they may vanish.", "A distortion to a lower symmetry strains the crystal by up to 1.1% and shifts atoms by up to 0.06 Å, which is averaged out in the structure that is given."], "on_the_method": {"known_error": "We have no test on magnets or on bands as narrow as its electrons' and holes', whose masses depend strongly on the functional, and whose real carriers often hop as small polarons."}}, "run_times": {"this_property": ["r²SCAN single point with band energies, 4 runs (7 atoms, 360 k-points, spin-polarised): from 28 s (bands at 138 k-points) to 49 s (bands at 287 k-points) on 16 vCPUs (AMD EPYC), summing to 2.4 min.", "r²SCAN single point with band energies (7 atoms, 360 k-points, bands at 2 k-points, spin-polarised): 3.7 min on 4 vCPUs (Intel Xeon).", "BoltzTraP2, band interpolation and Boltzmann transport (7 atoms, 10 bands, 389 irreducible k-points): 10 s on 4 vCPUs (AMD EPYC).", "Together these used 54 vCPU-minutes."]}}